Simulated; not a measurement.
{"title": "SiH₃(g) + H* → SiH₄(g), at a surface Ge atom on H-covered Ge(001)-2×1", "sort": "abstraction by a radical", "process": "epitaxy on Ge from the vapour, or its doping, pretreatment or contamination", "equation": "SiH₃(g) + H* → SiH₄(g)", "surface": "H-covered Ge(001)-2×1: rows of dimers, eight to a cell. Each dangling bond bears H. The site is a surface Ge atom. In the equation, * marks a group on the surface.", "molecules": ["the silyl radical"], "series": [{"series": "abstraction by a radical, as the reaction changes (crystal: Ge; face: (001)-2×1; cover of the other sites: H; at a surface Ge atom)", "what_changes": "the reaction", "here": "SiH₃(g) + H* → SiH₄(g)"}, {"series": "abstraction by a radical, as the crystal changes (reaction: SiH₃(g) + H* → SiH₄(g); face: (001)-2×1; cover of the other sites: H)", "what_changes": "the crystal", "here": "Ge, at a surface Ge atom"}, {"series": "abstraction by a radical, as the face changes (reaction: SiH₃(g) + H* → SiH₄(g); crystal: Ge; cover of the other sites: H; at a surface Ge atom)", "what_changes": "the face", "here": "(001)-2×1"}, {"series": "abstraction by a radical, as the site's atoms change (reaction: SiH₃(g) + H* → SiH₄(g); crystal: Ge; face: (001)-2×1; cover of the other sites: H)", "what_changes": "the site's atoms", "here": "at a surface Ge atom"}], "method": {"slab": "The slab has 7 atomic layers, and was built at the bulk's r²SCAN+rVV10 lattice constants. Its lowest two layers are held, as is the underside's ending of H. The top's reconstruction and cover were chosen, and weren't tested against others. For this record DFT relaxed all but the 64 held atoms of the slab's 160 (Ge₁₁₂H₄₈), in a periodic cell of 16.00 by 16.00 Å at 90° (2.56 nm²) that is 27.5 Å high.", "dft": "Plane-wave PAW DFT in our DFT code, with a cutoff of 510 eV (around which the plane waves fade out), the single k-point (0.25, 0.25), Gaussian smearing of 0.02 eV and a dipole correction. Each gas is one molecule in a box, at the same cutoff. Structures were converged on r²SCAN+rVV10's own forces, to 0.03 eV/Å unless a doubt says otherwise, by our optimiser, in which a learned potential only chooses the next point. Each energy is then a single point with a search for lower electronic states, magnetic ones included. The values in HSE06-D3(BJ), rev-vdW-DF2 and RPBE are such single points on r²SCAN+rVV10's structures, and not those methods' own minima or saddles. RPBE has no dispersion term, so can put a state that dispersion binds, as it does a large adsorbed molecule, far too high.", "search": "Paths were searched with the potential PET-MAD (PET-MAD-S 1.6, learned from r²SCAN without spin), with D3(BJ) added. From 1 choice of reacting atoms it relaxed 306 poses with the bonds half made, tried to climb from 27 of them to saddles, and drove the bonds from 30 other starts, and found 30 paths, repeats included. One of the lowest paths was then tried in DFT. A lower path, or another reaction altogether, may exist. Any barrier between the gas and the path's start wasn't searched for in DFT.", "clusters": "A value “on a cluster” is the slab's in HSE06-D3(BJ), plus the named method's less HSE06-D3(BJ)'s on H13Ge4Si, which is cut from each structure around the reacting atoms, with H on its 8 cut bonds. A gas is its own cluster. Those runs are our DFT code's, all-electron and scalar-relativistic, with the functionals in x2c-TZVPPall with added diffuse functions, and with no counterpoise correction. CCSD(T) is on restricted Hartree–Fock orbitals, with a frozen core and frozen natural orbitals, in x2c-TZVPPall, and MP2 adds the step to x2c-QZVPPall with diffuse functions, without extrapolating. Whatever the cluster leaves out, such as most of a molecule's binding by dispersion, stays the hybrid's. As a test of the cut, the change from r²SCAN+rVV10 to HSE06-D3(BJ) in the reaction energy differs by 0.02 eV between cluster and slab, or 3% of that value.", "zero_point_terms": "They are harmonic, from the vibrations of 10 atoms at and around the reacting bonds, with all the others held. Each is for r²SCAN+rVV10's own states, and needn't suit a method whose value is between others.", "warnings": "The optimiser's points go through the program's interface for dynamics, which can warn of a trajectory's energy whenever the search jumps to an unrelated structure. A real change of electronic state at a given structure shows against its single point, and is then listed as a doubt."}, "known_errors": ["This sort of step missed our check against measurements. Against 3 measured activation energies for an H atom to take hydrogen from silicon or diamond, with zero-point terms added and the lowest of our mechanisms for each, r²SCAN+rVV10 was off by 0.15 eV on average (131% of their mean size), and too low in each. Most of that error is diamond's, as silicon has almost no barrier.", "In 94 random steps of this kind, a second search with two to four times the tries found a path more than 0.1 eV lower, or one with no barrier, in 6, where barriers averaged 1.0 eV. Six slower ones hadn't ended, and neither search can find a mechanism that wasn't among its routes.", "On our structures, mostly of non-metals, VASP's single points repeated 133 of r²SCAN+rVV10's barriers to 0.008 eV on average (1% of their mean size), and 159 reaction energies to 0.012 eV (1%). A finer k-mesh moved such values by under 0.01 eV on average (under 1%), and by 0.17 eV at most.", "Energies are electronic ones, extrapolated to no smearing, with no zero-point, thermal or entropy terms and no spin–orbit coupling. They hold for this slab and coverage, and the slab's size wasn't varied for this case."], "reacting_bonds": {"site_and_mechanism": "the radical bonds to the H atom", "bonds_to_form": ["Si161–H159"], "bonds_to_break": ["Ge11–H159"]}, "outcome": "No barrier was found along this path. DFT followed it downhill to the reacted state. It starts 0.07 eV below the reactants apart, with the gas's nearest atom 3.4 Å from one of the surface's. The path's largest rise is from the path's end to the products apart.", "values": [{"quantity": "barrier from the path's start to its end", "definition": "No saddle was found, in r²SCAN+rVV10. The other methods didn't test that.", "eV": {"r²SCAN+rVV10": 0.0}}, {"quantity": "largest rise", "definition": "Each method's own largest rise from one state to a later one, between the reactants and the products, among the states that it calculated. In r²SCAN+rVV10 it's from the path's end to the products apart.", "eV": {"r²SCAN+rVV10": 0.23, "CCSD(T) on a cluster": 0.3, "HSE06-D3(BJ)": 0.34, "rev-vdW-DF2": 0.22, "RPBE": 0.0, "ωB97M-V on a cluster": 0.31}, "agreement": "The slab's 3 methods with dispersion span 0.12 eV, or 52% of r²SCAN+rVV10's value.", "zero_point_term_to_add_eV": {"r²SCAN+rVV10": -0.04}}, {"quantity": "reaction energy", "definition": "The energy of the products apart less that of the reactants apart. It's negative where the step releases energy. The surface after was relaxed from this path's end, and may not be in its lowest form.", "eV": {"r²SCAN+rVV10": -0.82, "CCSD(T) on a cluster": -0.86, "HSE06-D3(BJ)": -0.85, "rev-vdW-DF2": -0.94, "RPBE": -0.93, "ωB97M-V on a cluster": -0.95}, "agreement": "The slab's 3 methods with dispersion agree on the sign, and span 0.12 eV, or 15% of r²SCAN+rVV10's value. RPBE, without dispersion, has the same sign as r²SCAN+rVV10.", "zero_point_term_to_add_eV": {"r²SCAN+rVV10": 0.07}}, {"quantity": "reaction energy before anything leaves", "definition": "The energy of the path's end less that of the reactants apart.", "eV": {"r²SCAN+rVV10": -1.05, "CCSD(T) on a cluster": -1.16, "HSE06-D3(BJ)": -1.2, "rev-vdW-DF2": -1.16, "RPBE": -0.75, "ωB97M-V on a cluster": -1.26}, "agreement": "The slab's 3 methods with dispersion agree on the sign, and span 0.15 eV, or 14% of r²SCAN+rVV10's value. RPBE, without dispersion, has the same sign as r²SCAN+rVV10.", "zero_point_term_to_add_eV": {"r²SCAN+rVV10": 0.11}}, {"quantity": "desorption energy of what leaves", "definition": "The energy of the products apart less that of the path's end. It includes the surface's relaxation afterwards, and no barrier to it was searched for.", "eV": {"r²SCAN+rVV10": 0.23, "CCSD(T) on a cluster": 0.3, "HSE06-D3(BJ)": 0.34, "rev-vdW-DF2": 0.22, "RPBE": -0.17, "ωB97M-V on a cluster": 0.31}, "agreement": "The slab's 3 methods with dispersion agree on the sign, and span 0.12 eV, or 52% of r²SCAN+rVV10's value. RPBE, without dispersion, has the opposite sign to r²SCAN+rVV10.", "zero_point_term_to_add_eV": {"r²SCAN+rVV10": -0.04}}], "states": {"about": "All of these are r²SCAN+rVV10's, unless a key names another method. An atom's number is its place in the cell, and a bonded neighbour is any atom within about 1.3 times the sum of the covalent radii, which at a saddle can be a mere contact. Energies count from the surface before the step, with any arriving gas far away. Stiff vibrations are the harmonic ones above 1300 cm⁻¹, of the atoms around the reacting bonds alone. Bader's charges are left out where their basins were doubtful, and on a slab with covalent bonds between like atoms, where their signs can mislead. Löwdin's are on another scale, and are too positive by the electrons that their orbitals miss, as their mean shows. Atoms' moments are Hirshfeld's. A slab's gap and edges are those of the whole thin slab at its k-points, surface states and underside included, so they aren't the material's own. Those points omit Γ, so they can overstate even the slab's gap, and serve only to compare states. Where a molecule has no bound empty level, its LUMO is a state of its box. The dipole is the whole cell's, and is positive where its positive end is on top.", "in_order": [{"state": "the surface before the step", "is": "a minimum", "lengths_Å": {"Ge11–H159": 1.54}, "stiff_vibrations_per_cm": [2048, 2054], "bonded_neighbours_Å": {"Ge11": "H159 1.54, Ge23 2.45, Ge27 2.45, Ge12 2.50", "H159": "Ge11 1.54"}, "loewdin_charges_e": {"Ge11": 0.1, "H159": -0.02, "mean of all atoms": 0.03}, "gap_eV": {"r²SCAN+rVV10": 1.78, "HSE06-D3(BJ)": 2.17}, "band_edges_from_the_vacuum_eV": {"r²SCAN+rVV10": {"highest_filled": -5.12, "lowest_empty": -3.34}, "HSE06-D3(BJ)": {"highest_filled": -5.29, "lowest_empty": -3.12}}, "dipole_e_Å": 0.2}, {"state": "the arriving gas", "is": "a molecule of SiH₃", "stiff_vibrations_per_cm": [2203, 2240, 2241], "bonded_neighbours_Å": {"Si161": "H164 1.48, H162 1.48, H163 1.48"}, "loewdin_charges_e": {"Si161": 0.39, "mean of all atoms": 0.05}, "moments_muB": {"molecule": 1.0, "Si161": 0.86}, "homo_lumo_gap_eV": {"r²SCAN+rVV10": 2.72, "HSE06-D3(BJ)": 3.07}}, {"state": "the path's start", "is": "no minimum, but the point from which DFT's free relaxation began, as the potential's search placed it", "energy_eV": -0.07, "lengths_Å": {"Si161–H159": 3.41, "Ge11–H159": 1.54}}, {"state": "the path's end", "is": "a minimum", "energy_eV": -1.05, "lengths_Å": {"Si161–H159": 1.48, "Ge11–H159": 3.47}, "stiff_vibrations_per_cm": [2051, 2217, 2222, 2230, 2231], "bonded_neighbours_Å": {"Ge11": "Ge27 2.46, Ge23 2.46, Ge12 2.51", "H159": "Si161 1.48", "Si161": "H162 1.48, H163 1.48, H164 1.48, H159 1.48"}, "loewdin_charges_e": {"Ge11": 0.02, "H159": -0.1, "Si161": 0.52, "mean of all atoms": 0.03}, "moments_muB": {"cell": 1.0, "Ge11": 0.5}, "gap_eV": {"r²SCAN+rVV10": 0.87, "HSE06-D3(BJ)": 1.2}, "dipole_e_Å": 0.18}, {"state": "the surface after the step", "is": "a minimum", "stiff_vibrations_per_cm": [2049], "bonded_neighbours_Å": {"Ge11": "Ge23 2.46, Ge27 2.46, Ge12 2.52"}, "loewdin_charges_e": {"Ge11": 0.02, "mean of all atoms": 0.03}, "moments_muB": {"cell": 1.0, "Ge11": 0.54}, "gap_eV": {"r²SCAN+rVV10": 0.9, "HSE06-D3(BJ)": 1.22}, "band_edges_from_the_vacuum_eV": {"r²SCAN+rVV10": {"highest_filled": -4.98, "lowest_empty": -4.08}, "HSE06-D3(BJ)": {"highest_filled": -5.13, "lowest_empty": -3.91}}, "dipole_e_Å": 0.17}, {"state": "the leaving gas", "is": "a molecule of SiH₄", "lengths_Å": {"Si161–H159": 1.48}, "stiff_vibrations_per_cm": [2239, 2243, 2243, 2244], "bonded_neighbours_Å": {"H159": "Si161 1.48", "Si161": "H162 1.48, H164 1.48, H159 1.48, H163 1.48"}, "loewdin_charges_e": {"H159": -0.08, "Si161": 0.56, "mean of all atoms": 0.05}, "homo_lumo_gap_eV": {"r²SCAN+rVV10": 8.81, "HSE06-D3(BJ)": 9.02}}]}, "structures": {"about": "Positions in Å of the reacting groups and the atoms that hold them, with the vacuum along +z. The slab is periodic in its plane, so two bonded atoms may be printed a cell apart. The minima and saddles are r²SCAN+rVV10's.", "the path's start": "Ge11 8.75 8.00 15.34; Ge12 11.25 8.00 15.33; Ge23 8.12 6.00 14.07; Ge27 8.12 10.00 14.07; H159 8.22 8.00 16.78; Si161 8.04 8.38 20.17; H162 8.07 9.70 20.84; H163 9.15 7.51 20.63; H164 6.73 7.71 20.35", "the path's end": "Ge11 8.76 8.00 15.37; Ge12 11.27 8.00 15.33; Ge23 8.11 6.01 14.08; Ge27 8.11 9.99 14.08; H159 6.01 6.21 16.49; Si161 6.27 6.79 17.83; H162 6.28 8.27 17.73; H163 7.58 6.31 18.33; H164 5.19 6.37 18.76"}, "run_times": ["relaxations with the learned potential PET-MAD and D3(BJ) (160 atoms): 31 s on 8 vCPUs (AMD EPYC).", "search for the step's paths with the learned potential PET-MAD and D3(BJ), 2 runs (164 atoms): 1,015 to 3,651 s each on 16 vCPUs (AMD EPYC).", "r²SCAN+rVV10 relaxation in our DFT code, with the learned potential PET-MAD choosing the steps, 5 runs (159 to 164 atoms): 102 to 2,480 s each on 16 vCPUs (AMD EPYC, Intel Xeon).", "r²SCAN+rVV10 single point in our DFT code, with a search for lower electronic states, 7 runs (159 to 164 atoms): 247 to 1,708 s each on 16 vCPUs (AMD EPYC, Intel Xeon).", "r²SCAN+rVV10 relaxation of a molecule in our DFT code, with the learned potential PET-MAD choosing the steps, 3 runs (4 to 5 atoms): 15 to 36 s each on 8 vCPUs (AMD EPYC).", "r²SCAN+rVV10 single point of a molecule in our DFT code, with a search for lower electronic states, 3 runs (4 to 5 atoms): 17 to 25 s each on 8 vCPUs (AMD EPYC, AMD EPYC 9755).", "r²SCAN+rVV10 search for saddles and their ends in our DFT code, with the learned potential PET-MAD choosing the steps, 2 runs (164 atoms): 4,742 to 16,506 s each on 16 vCPUs (Intel Xeon).", "search for the lowest product with the learned potential PET-MAD and D3(BJ) (164 atoms): 125 s on 16 vCPUs (AMD EPYC).", "rev-vdW-DF2 single point of a molecule in our DFT code, with a search for lower electronic states, 3 runs (4 to 5 atoms): 13 to 71 s each on 8 vCPUs (AMD EPYC, AMD EPYC 9755, Intel Xeon).", "RPBE single point of a molecule in our DFT code, with a search for lower electronic states, 3 runs (4 to 5 atoms): 7 to 27 s each on 8 vCPUs (AMD EPYC, AMD EPYC 9755, Intel Xeon).", "HSE06-D3(BJ) single point of a molecule in our DFT code, with a search for lower electronic states, 3 runs (4 to 5 atoms): 10 to 23 s each on 8 vCPUs (AMD EPYC, AMD EPYC 9755).", "rev-vdW-DF2 single point in our DFT code, with a search for lower electronic states, 2 runs (159 to 160 atoms): 142 to 297 s each on 16 vCPUs (AMD EPYC).", "RPBE single point in our DFT code, with a search for lower electronic states, 2 runs (159 to 160 atoms): 141 to 238 s each on 16 vCPUs (AMD EPYC).", "HSE06-D3(BJ) single point in our DFT code, with a search for lower electronic states (160 atoms): 40 s on one H200.", "HSE06-D3(BJ) single point in our DFT code, with a search for lower electronic states (159 atoms): 40 s on one H100.", "r²SCAN+rVV10 force constants by finite differences in our DFT code, 4 runs (159 to 164 atoms): 910 to 6,022 s each on 16 vCPUs (AMD EPYC, Intel Xeon).", "r²SCAN+rVV10 force constants by finite differences in our DFT code, 3 runs (4 to 5 atoms): 88 to 156 s each on 8 vCPUs (AMD EPYC, AMD EPYC 9755, Intel Xeon).", "rev-vdW-DF2 single points on 2 structures in our DFT code, with a search for lower electronic states (164 atoms): 510 s on 16 vCPUs (AMD EPYC).", "RPBE single points on 2 structures in our DFT code, with a search for lower electronic states (164 atoms): 402 s on 16 vCPUs (AMD EPYC).", "HSE06-D3(BJ) single points on 2 structures in our DFT code, with a search for lower electronic states (164 atoms): 78 s on one H100.", "single points of a molecule or a capped cluster in HSE06-D3(BJ), ωB97M-V, r²SCAN+rVV10, in a triple-zeta basis, in our DFT code, 5 runs (4 to 18 atoms): 4 to 24 s each on 8 vCPUs (AMD EPYC).", "CCSD(T) of a molecule or a capped cluster in a triple-zeta basis, with MP2 in a quadruple-zeta one, in our DFT code, 3 runs (13 to 18 atoms): 45 to 383 s each on 16 vCPUs (AMD EPYC, Intel Xeon).", "CCSD(T) of a molecule or a capped cluster in a triple-zeta basis, with MP2 in a quadruple-zeta one, in our DFT code, 2 runs (4 to 5 atoms): 4 to 5 s each on 8 vCPUs (AMD EPYC)."]}